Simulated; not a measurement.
{"formula": "AgCuIn10S16", "space_group": "P-4m2", "property": "spin–orbit splittings at the band edges", "method": {"name": "r²SCAN with spin–orbit coupling", "program": "dft", "known_error": "In our tests on 11 semiconductors with no atom heavier than tellurium, r²SCAN's split-off energies were typically 5% under the measured ones (in Carrier and Wei, arXiv:cond-mat/0403409), while its gaps are usually too narrow, and its spin splittings have had only one test against measurement (Sakano et al., arXiv:1205.3005)."}, "notes": ["The bands, and so the gap, were made self-consistent with spin–orbit coupling, with no atom moved.", "But for a few atoms, the crystal's cell is nearly 2 copies of a smaller one. The smaller cell's bands and phonon branches are folded into this one's zone, so a gap may be direct, or a state or mode lie at Γ, only by that folding.", "The remaining notes are on the crystal's structure and ground state.", "r²SCAN puts Cu's and Ag's filled d levels too high, so such a compound's gap is typically 0.6 to 1.1 eV too narrow, and can close."], "caution": "Some of these results are doubtful; see the notes after them.", "structure": {"cell": {"a": 7.633, "c": 10.828}, "sites": [["Ag", "1a", 0, 0, 0], ["Cu", "1c", 0.5, 0.5, 0.5], ["In", "2g", 0, 0.5, 0.2504], ["In", "4j", 0.2663, 0, 0.3746], ["In", "4k", 0.2423, 0.5, 0.863], ["S", "4j", 0.2311, 0, 0.6173], ["S", "4j", 0.2658, 0, 0.1373], ["S", "4k", 0.2483, 0.5, 0.623], ["S", "4k", 0.2661, 0.5, 0.1144]], "relaxed_in": "r²SCAN", "starting_structure": "a calculated one from the Materials Project"}, "values": {"r²SCAN_gap_without_the_coupling_eV": 0.22, "r²SCAN_gap_with_the_coupling_eV": 0.21, "valence_top_at": "X", "conduction_bottom_at": "Γ", "valence_spin_splitting_meV": 0, "valence_spin_splitting_coefficient_α_eV_Å": 0.11, "conduction_spin_splitting_meV": 0, "conduction_spin_splitting_coefficient_α_eV_Å": "under 0.05"}, "ground_state": {"method": "r²SCAN", "program": "dft", "energy_above_hull_meV_per_atom": 0, "magnetic_order": "none"}, "notes_on_the_results": {"notes": ["r²SCAN's gap with the coupling, 0.21 eV, is well under HSE06's with spin–orbit coupling, 0.91, which can make the spin splittings many times too large.", "Without the coupling, neither edge is a threefold level that lies clear of the other bands, so no split-off energy is given.", "Spins at the valence edge: the band's two branches lie within 1 meV of each other. Near X they part by 2αk, with a linear coefficient α of 0.11 eV Å along [0 1 0], under 0.05 along [1 0 0], and next to nothing at right angles to both. The spins mix Rashba's pattern with Dresselhaus's. Their component along any one axis makes up at most 89% of their squared length, with each direction of k weighted by its splitting squared. The points that are equivalent to it, or nearly, have other axes, and over them all the share is 50%. Rashba's pattern makes up 82% of the spins' squared length, with the same weights.", "Spins at the conduction edge: the band's two branches lie within 1 meV of each other. Near Γ they have no splitting that is linear in k, or one with a coefficient under 0.05 eV Å."]}, "run_times": {"this_property": ["r²SCAN+SOC single point with band energies (28 atoms, 36 k-points, with a search for the band edges over many further k-points): 2.6 min on 16 vCPUs (AMD EPYC)."]}}